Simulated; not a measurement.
{"formula": "Ga2AlN3", "space_group": "Imm2", "property": "point defect", "of": {"defect": "interstitial Ga"}, "method": {"name": "r²SCAN supercell at one k-point, searched from several starting structures in PBEsol, corrected for its size, and set against HSE06's band edges", "program": "VASP 6.6.1, with our DFT code for the band edges and the permittivity, and pydefect 0.10.1 for the correction", "known_error": "This sort of defect wasn't checked systematically, but donors' levels deeper than 0.1 eV were 0.4 eV from measured ones on average, and anion vacancies' 0.6 eV; formation energies were 0.5 eV off for Schottky and Frenkel pairs, nearly all in halides, and a like calculation of neutral oxygen vacancies was 0.8 eV off."}, "notes": ["The remaining notes are on the crystal's structure and ground state.", "The gap in r²SCAN is typically 20 to 30% too narrow, by our tests."], "caution": "Some of these results are doubtful; see the notes after them.", "values": {"host_band_gap_eV": 3.77, "stable_charges": null, "transition_levels": [{"charges": "+3/+2", "above_valence_band_eV": null, "below_conduction_band_eV": null}, {"charges": "+2/+1", "above_valence_band_eV": null, "below_conduction_band_eV": null}, {"charges": "+1/0", "above_valence_band_eV": null, "below_conduction_band_eV": null}, {"charges": "0/-1", "above_valence_band_eV": 3.76, "below_conduction_band_eV": 0.0}], "formation_energy_with_fermi_level_at_valence_band_top_eV": {"+3": -0.64, "+2": null, "+1": 5.77, "0": null, "-1": 13.0, "-2": 17.46}, "formation_energy_with_fermi_level_in_mid_gap_eV": 5.01, "growth_for_these_energies": {"favours_the_defect": "most", "chemical_potentials_from_elements_at_0_K_eV": {"Ga": 0.0}, "in_equilibrium_with": ["the phases into which the crystal would decompose, in its place", "elemental Ga"]}, "opposite_growth": {"chemical_potentials_from_elements_at_0_K_eV": {"Ga": -0.28}, "in_equilibrium_with": ["the phases into which the crystal would decompose, in its place", "N₂ gas at 1000 K and 1 bar", "solid GaN from the Materials Project"], "adds_to_formation_energy_eV": 0.28}, "unpaired_electrons": {"+3": 0, "+2": 1, "+1": 0, "0": null, "-1": 0}}, "structure": {"cell": {"a": 3.151, "b": 9.453, "c": 4.451}, "sites": [["Ga", "4d", 0, 0.3341, 0], ["Al", "2a", 0, 0, 0.0011], ["N", "2b", 0, 0.5, 0.7377], ["N", "4d", 0, 0.1627, 0.7565]], "relaxed_in": "r²SCAN", "starting_structure": "a calculated one from the Alexandria database"}, "ground_state": {"method": "r²SCAN", "program": "our DFT code", "energy_above_hull_meV_per_atom": 13, "magnetic_order": "none"}, "notes_on_the_results": {"notes": ["Charges from +3 to −3 were calculated, in a supercell of 72 atoms whose images lie 9.5 Å apart. There, at one mean-value k-point, away from Γ, VASP relaxed 35 defect structures with PBEsol, and then, with r²SCAN, the best at each charge that the defect held. A relaxation stops, often at its first step in the second functional, once it is predicted to gain under 4 meV more in the first or 8 meV in the second, and that gain is counted. One that runs out of steps may have up to 50 meV left. The size correction (after Kumagai and Oba) uses a static permittivity of 9.2.", "Aligned by the mean electrostatic potential, HSE06's valence-band top lies 0.60 eV below r²SCAN's, and its conduction-band bottom 0.22 eV above r²SCAN's, whose gap is 2.95 eV with the supercell's settings. Unless it is said below, a deep level stays put while those edges move, so its depth changes by that edge's shift.", "At a charge of +3, it has 4 N at 1.86 to 2.09 Å, and one Al atom has moved 2.2 Å away from it. At a charge of +1, it has 3 N at 1.89 to 2.09 Å and 1 Ga at 2.18 Å, and one N atom has moved 0.8 Å off its site. At a charge of 0, with one unpaired electron and 41% of the atoms' spin on two Ga, it has 2 N at 1.91 Å and 1 Ga at 2.18 Å, and one Ga atom has moved 1.2 Å away from it. At a charge of −1, it has 2 N at 1.96 Å and 1 Ga at 2.19 Å, and one Ga atom has moved 1.2 Å away from it. At a charge of +2 the defect has the localised electron. 29% of its orbital is on one Ga, with 42% in all on three N nearby. The Ga's 4 bonds to N, of 1.86 to 2.09 Å, lengthen by between 0.02 and 0.38 Å.", "These energies put the crystal 13 meV per atom above its competing phases of other formulas, which is within the functional's error, so it is taken as level with them, which narrows the chemical potentials' range or fixes them.", "The following capture's numbers are only for information, and aren't settled, since the energy of one of its two charges isn't. At a charge of +2 the defect can capture a hole from the valence-band top, which frees 3.15 eV. Its luminescence isn't settled, since the defect has no clear centre, which the size correction needs for a change of charge with the atoms held, so these numbers are only for information. The atoms then move, and give 1.32 eV to phonons, so the emission peaks at 1.83 eV. Of that relaxation, 0.13 eV is the correction for the cell's size, mostly for the ions' polarisation beyond it. The motion and its forces are only those within the cell. By the forces that set off that motion, the phonons' mean energy is 59 meV, and so the Huang–Rhys factor is 22. That makes the band 0.66 eV wide at half its height in the cold, and 0.73 eV at 300 K. The two states' parabolas cross 0.63 eV up, which is the classical barrier to capture without light. Any error in HSE06's gap passes into these energies. Stiff modes rule the phonons' mean energy, so the Huang–Rhys factor is a lower bound. In our tests in GaN, this method's emission peaks were 0.15 to 0.9 eV too low.", "At charges of +3, +1, −1 and −3, 14 of the structures began with this Ga exchanged with a nearby Al, or in a further void, between cations. Low-lying results were relaxed at neighbouring charges too. The promising ones were relaxed with r²SCAN too, and were to count only where they lay over 0.05 eV below the best other structure. In VASP's runs with r²SCAN, those led to a lower structure than the rest of the search did, by 0.98 eV at +3. At +3 this Ga has taken the place of one Al, and lies 0.24 Å from that site. So the defect is there really Ga on Al's site, with an interstitial Al 2.48 Å away. At +3 that Al has 4 N at 1.84 Å. No barrier between the forms was calculated, so a higher one may persist, with other levels. With a shallow or a trapped carrier, the defect keeps the form that it has at the charge which binds that carrier. Not every stable charge has that form, and a level between two forms holds only in equilibrium, since the atoms have to change places. The distortions that might trap a carrier at +3 were sought only on the Ga and the atoms nearest it, which needn't include the displaced Al. Once this Ga has the site of one Al, and that atom lies about 3.4 Å away or more, the two are taken as separate defects, and aren't counted here. Those may together cost less.", "Where this defect's charge is +3 or +2, an atom has left its site, or a carrier lies some way off, so the defect has no clear centre. The size correction's point charge is then put at whichever of several places, among the defect's parts, makes the correction largest. One point charge describes so extended a defect only roughly, so those energies and their levels are less sure.", "At a charge of +2 the electron is loosely trapped. In our tests such ones came out up to 1.1 eV deeper than in HSE06, so that charge's energy and levels aren't settled.", "These numbers aren't settled, and are only for information. With the Fermi level at the valence-band top, the formation energy came out at 2.51 eV at a charge of +2. A localised carrier's energy is from an orbital of the distorted cell without it, and moves with its band edge from r²SCAN to HSE06. Counted from the valence-band top, the runs put the level (+3/+2) at 3.15 eV and the level (+2/+1) at 3.26 eV.", "With the Fermi level at the valence-band top, the formation energy is 23.26 eV at a charge of −3. By these runs that charge is never stable, and in a larger cell the defect may not keep it.", "N₂ is taken as no richer than at 1000 K and 1 bar, and all else is at 0 K. With the Fermi level near enough to the valence-band top its energy is below zero, so it would form until it had pushed the Fermi level back.", "At a charge of −2, where it isn't stable, the last carriers may be the band's own, which only so small a cell holds near the defect. The size correction reaches 2.6 eV, so the energy at a charge of +3 is less sure. The level (0/−1) lies inside r²SCAN's own conduction band, and would leave the gap if it moved with that edge to HSE06's. The level (0/−1) lies so near the conduction-band bottom that the charge −1 may not be stable. Each charge's spin was chosen at a k-point that splits degenerate levels, and in PBEsol unless another came close there, so a higher one may be the true one. Only its likeliest places were calculated, so a lower one may have been missed. Only the nearest neighbours are listed, so longer bonds may be left out. HSE06 often makes so wide a gap too narrow, by a few tenths of an eV or, in the widest, by over 2 eV, so levels may lie further from one edge or both than is given, and one just inside the true gap may be missed. The edges' error also passes into the formation energies of charged states, and of those with a shallow or localised carrier.", "At some charges this defect may be lower with a carrier that traps itself beside it, since such a trap wasn't sought at every charge. So the values that this is likeliest to change aren't given, and the others are for the structures that were found."]}, "run_times": {"this_property": ["Our DFT code, r²SCAN single point (6 atoms, 135 k-points): 6 s on 4 vCPUs (Intel Xeon Platinum 8488C).", "Our DFT code, HSE06 single point (6 atoms, 135 k-points): 12 s on 16 vCPUs (AMD EPYC).", "Our DFT code, r²SCAN single point with band energies (6 atoms, 243 k-points, bands at 4 k-points): 9 s on 4 vCPUs (Intel Xeon Platinum 8175M).", "Our DFT code, r²SCAN DFPT Γ-point phonons, permittivity and Born charges with their ground state (6 atoms, 240 k-points, further k-points of its own for the field's response): 40 s on 4 vCPUs (Intel Xeon 6975P-C).", "pydefect, finite-size charge corrections, 46 runs: 2 to 5 s each on 4 vCPUs, summing to 2.2 min.", "Its runs, timed or not, include those on the perfect crystal, and any on an element, but not those behind its hull of competing phases."]}}